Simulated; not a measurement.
{"formula": "Li2AgPuCl8", "space_group": "P-1", "property": "magnetic ground state among collinear orders", "method": {"name": "r²SCAN+rVV10", "program": "dft", "known_error": "On compounds of Ce, Yb and the actinides in our tests, it told rightly whether a magnet has a net moment or is an antiferromagnet in 29 of 41, and gave moments to 30 of 43 that have no magnetic order."}, "notes": ["The moments are spins alone, and a site's is that within a sphere whose radius is about 0.4 of its atom's shortest bond.", "A label such as Cl1 counts that element's sites, in the structure's order.", "The values with spin–orbit coupling rest on a further run, with no atom moved and the spins started along c. All the others leave it out. A small change in an actinide's spin doesn't show that the coupling matters little.", "A partly filled 5f shell has several states in r²SCAN, and a calculation can end in one that is up to 0.1 eV per atom above the lowest, with another gap and another ranking of the magnetic orders.", "The moments on plutonium are the spins alone, without the orbital moment, which opposes the spin and is usually as large or larger. The real moments on plutonium, and their order, may be quite different, or they may vanish.", "r²SCAN puts the filled 5f levels of plutonium too high and the empty ones too low, so the real gap may be much wider than r²SCAN's, as it was by 1.5 to 2 eV in our tests of three dioxides."], "caution": "Some of these results are doubtful; see the notes after them.", "structure": {"cell": {"a": 5.964, "b": 6.322, "c": 7.566, "alpha": 87.4, "beta": 88.05, "gamma": 83.87}, "sites": [["Li", "2i", 0.4889, 0.4857, 0.2361], ["Ag", "1a", 0, 0, 0], ["Pu", "1b", 0, 0, 0.5], ["Cl", "2i", 0.222, 0.162, 0.7502], ["Cl", "2i", 0.2589, 0.1743, 0.2707], ["Cl", "2i", 0.2652, 0.6496, 0.5019], ["Cl", "2i", 0.2649, 0.6728, 0.0005]], "relaxed_in": "r²SCAN+rVV10", "starting_structure": "a calculated one from the Alexandria database"}, "values": {"magnetic_order": "antiferromagnetic", "kind_of_order_is_decided_in_this_method": true, "net_moment_μB_per_formula_unit": 0.0, "site_moments_μB": {"Ag": [0.35, -0.35], "Pu": [3.85, -3.85], "Cl1": [0.12, -0.12], "Cl4": [0.11, -0.11]}, "with_spin_orbit": {"sizes_of_spin_moments_μB": {"Ag": 0.35, "Pu": 3.66}}, "without_it_on_the_same_k_points": {"sizes_of_spin_moments_μB": {"Ag": 0.35, "Pu": 3.85}}, "list_of_orders": [{"order": "the ground state's order (spins opposed in all of the Ag–Pu pairs at 3.78 Å, none of the Ag–Ag pairs at 5.96 Å and all at 6.32 Å)", "energy_meV_per_magnetic_atom": -28}, {"order": "spins opposed in all of the Ag–Pu pairs at 3.78 Å, all of the Ag–Ag pairs at 5.96 Å and none at 6.32 Å", "energy_meV_per_magnetic_atom": -28}, {"order": "spins opposed in half of the Ag–Pu pairs at 3.78 Å, none of the Ag–Ag pairs at 5.96 Å and all at 6.32 Å", "energy_meV_per_magnetic_atom": -22}, {"order": "Ag opposed to Pu (spins opposed in all of the Ag–Pu pairs at 3.78 Å, none of the Ag–Ag pairs at 5.96 Å and none at 6.32 Å)", "energy_meV_per_magnetic_atom": 0}]}, "ground_state": {"method": "r²SCAN+rVV10", "program": "dft", "energy_above_hull_meV_per_atom": 47}, "notes_on_the_results": {"notes": ["By their coarse meshes of k-points, the list's energies can be several meV off.", "Spins are parallel out to 5.96 Å, and opposed in all of the Pu–Pu pairs at 6.32 Å and in none at 7.57 Å. The spins form alternating (010) layers, 6.3 Å apart.", "This is the lowest state found from 17 collinear starts. The list's distances and energies, per Pu, are from rougher runs with fewer k-points, on the structure relaxed from parallel spins. With the full k-points, and relaxed only where that promised a gain, this state lies 27 meV per Pu below the state that parallel spins led to. Relaxing this order promised next to no gain, so its structure is the one to which the parallel start relaxed. Some spins of a parallel start turned over by themselves, so there is no relaxed parallel state to compare with. The list leaves out further states, from −21 up."]}}